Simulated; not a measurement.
{"material": "amorphous SiO₂/largely crystalline HfO₂ with an oxide layer of W", "family": "dipole layers between amorphous silica and largely crystalline hafnia", "design": {"dopant": "W", "codopant": null, "share": 50}, "added_cations_1e14_per_cm2": {"W": 7.26}, "method": "Learned potentials made this structure. NEP89 quenched the two films, and PET-MAD relaxed them, and then, with every mass set to 25 u, melted the middle of the stack at 5000 K, held it at 3200 K for 4.5 ps, cooled it to 1400 K in 9 ps and then to 100 K, and relaxed it. r²SCAN at 500 eV (PAW, Γ point, dipole correction) then relaxed it for up to 12 steps, towards 0.12 eV/Å. Atoms tagged 0 stayed where the potentials put them, and those tagged 2 moved as one body. The undoped stacks' and crystalline oxides' values were calculated beforehand in the DFT code, with the same PAW files. A threshold shift is the vacuum step of a blank, which is the same stack with a layer of HfO₂, less this stack's.", "check_against_measurements": "This method missed its check: for six elements, differences between mean shifts were 0.32 V off, where 0.25 was allowed and predicting no change gives 0.44. That supports a large change's direction, and not its size. The other quantities are unchecked. No measured shift was compared for W.", "limits": "There is no silicon channel, gate metal or fixed charge, and the layer was put at the interface by hand. The potentials have no explicit long-range electrostatics. PET-MAD's energies favour large dipoles more than r²SCAN's do, so it probably exaggerates differences between layers. The slab's free faces can set its gap. The melt's height is fixed by an assumed volume for each oxide, which the added thickness mostly repeats.", "note": "This is one small glass. Its step scatters from glass to glass by 0.6 to 1.2 V, depending on the layer, so only the mean of many is a prediction. A state's shares are as the DFT code divides it among the atoms, and another division would give other shares.", "zero_of_the_shifts": "The blank only adds HfO₂ to HfO₂, which should shift nothing, yet its vacuum step lies 0.26 ± 0.05 V from that of the stack with no layer, for an unknown cause. So the zero of these shifts is unsure by about that much, and those from the blank were mostly more negative than the measured ones. This layer's mean shift is negative from the blank and positive from the stack with no layer, so the calculation doesn't show which way it moves a threshold.", "threshold_shift_of_all_cells_V": {"mean": -0.239, "standard_error": 0.08, "cells": 127, "mean_from_the_stack_with_no_layer": 0.022}, "r2SCAN": {"vacuum_step_hafnia_less_silica_eV": 0.116, "slab_gap_eV": 1.649, "highest_filled_state_shares": {"O": 0.96, "Si": 0.0, "Hf": 0.04, "W": 0.0}, "lowest_empty_state_shares": {"O": 0.39, "Si": 0.02, "Hf": 0.0, "W": 0.59}, "threshold_shift_V": -1.411, "largest_force_left_eV_per_angstrom": 0.077, "dopants": {"W": {"effective_coordination_number": 4.85, "oxygen_bond_angstrom": 1.851, "share_of_its_oxygens_on_Si": 0.34, "share_of_its_oxygens_on_Hf": 0.53}}, "Si_O_Si_bridges": 39, "oxygens_on_one_Si": 18, "O_O_bonds": 0}, "structure_from_the_learned_potentials": {"cell_angstrom": [10.5, 10.5, 31.0], "elements": "O O Si O O O O Si O O O Si O O O Si O Si Si O O O O O O O Si O Si Si O O O Si O O Si O Si O Si O O O O Si O O Si O Si O O O O Si O O Si O O Si Si O O Si Si O Si Si O O O O Hf O O O O O O O O O Hf Hf O Hf Hf O O Hf O Hf O O O Hf O Hf Hf O O O O O O Hf Hf O O O Hf Hf O O Hf O Hf O O Hf O O O Hf O O O O Hf Hf O Hf O O O Hf O O O O Hf Hf O O W W O W O O O O O O W O W O O O O W O O O O O O W O W O O O", "tags": "10001001100001100100101100100110101011111001100111110011100001001111001122121112221222121112211211212121222122111212121122221221111222112111212111111111111111111111111111111111", "positions_angstrom": [[6.309, 8.781, 10.036], [10.329, 9.98, 5.624], [3.38, 1.358, 6.327], [6.757, 5.049, 8.521], [0.528, 9.132, 10.207], [6.169, 8.656, 5.824], [4.841, 9.188, 8.006], [3.28, 8.873, 12.024], [3.523, 5.024, 13.972], [3.032, 5.545, 5.399], [8.821, 7.913, 5.7], [7.364, 7.682, 6.367], [7.902, 3.769, 6.552], [8.392, 7.346, 10.262], [2.427, 2.647, 10.036], [0.332, 0.782, 6.442], [10.494, 8.426, 7.732], [3.819, 2.294, 9.335], [10.331, 9.633, 8.821], [9.469, 2.91, 8.548], [8.815, 4.698, 10.324], [4.723, 3.605, 9.148], [4.812, 6.57, 9.153], [4.645, 1.402, 10.408], [10.488, 4.592, 6.844], [1.016, 7.548, 5.433], [9.17, 3.114, 10.151], [3.54, 8.05, 6.061], [9.413, 3.357, 6.988], [3.903, 9.663, 14.758], [8.093, 2.236, 11.009], [0.295, 0.471, 8.046], [0.06, 2.869, 10.936], [10.304, 8.426, 6.102], [4.039, 8.646, 13.435], [1.853, 0.997, 6.007], [0.442, 8.161, 11.531], [2.376, 3.484, 18.924], [1.384, 3.723, 10.588], [8.099, 5.932, 12.396], [9.854, 9.928, 13.725], [9.912, 2.078, 6.12], [6.963, 6.157, 6.064], [5.875, 5.086, 11.059], [1.043, 4.761, 9.384], [3.625, 4.202, 6.165], [1.872, 6.428, 7.564], [1.903, 8.094, 12.162], [7.747, 8.503, 9.382], [3.874, 8.492, 10.571], [5.451, 5.066, 9.47], [9.94, 8.696, 12.68], [3.558, 1.579, 7.934], [3.666, 2.724, 5.476], [1.877, 4.505, 11.919], [4.926, 8.229, 9.378], [7.033, 1.445, 14.66], [4.324, 0.111, 5.86], [2.386, 6.914, 6.081], [5.187, 4.408, 6.532], [7.48, 7.823, 7.967], [9.01, 6.118, 11.043], [4.714, 9.126, 6.405], [2.556, 3.998, 7.388], [7.698, 2.202, 17.105], [6.724, 1.203, 16.294], [2.548, 3.94, 13.291], [0.563, 0.417, 13.787], [6.7, 4.818, 6.91], [1.29, 4.928, 7.8], [7.27, 2.132, 20.587], [8.739, 9.771, 9.225], [6.428, 5.712, 25.537], [1.178, 8.466, 23.776], [1.401, 1.456, 15.324], [1.17, 5.738, 23.585], [9.856, 9.672, 21.908], [7.219, 10.144, 16.635], [2.519, 1.877, 16.874], [4.682, 8.468, 23.764], [4.68, 0.493, 23.579], [6.428, 0.462, 25.532], [2.919, 9.926, 18.221], [2.926, 5.713, 25.531], [9.931, 9.586, 24.074], [8.176, 1.749, 25.169], [8.342, 10.015, 19.841], [8.177, 6.998, 25.166], [1.17, 0.114, 21.392], [2.228, 1.447, 20.266], [9.992, 4.418, 21.875], [4.678, 1.751, 25.163], [4.677, 3.216, 23.774], [3.505, 1.684, 18.504], [6.561, 4.538, 21.941], [9.928, 8.151, 25.601], [0.707, 5.238, 19.715], [8.328, 0.684, 21.41], [6.426, 8.153, 25.588], [1.214, 6.05, 21.517], [4.678, 7.003, 25.158], [5.169, 2.875, 18.809], [6.426, 2.903, 25.598], [9.964, 2.865, 18.883], [1.174, 3.214, 23.773], [9.925, 5.709, 25.537], [8.184, 8.463, 23.776], [8.355, 5.516, 21.388], [9.923, 4.333, 24.066], [9.924, 2.901, 25.594], [2.478, 7.352, 20.671], [7.994, 6.962, 19.912], [6.966, 5.924, 18.407], [2.924, 4.334, 24.066], [8.221, 4.724, 17.299], [2.931, 8.152, 25.588], [1.0, 3.212, 20.515], [9.931, 0.46, 25.545], [1.662, 5.032, 17.929], [3.043, 9.95, 21.909], [2.925, 2.902, 25.593], [2.931, 9.585, 24.063], [8.183, 0.487, 23.588], [4.679, 5.738, 23.581], [2.24, 4.291, 21.721], [1.176, 1.749, 25.165], [2.932, 0.461, 25.53], [5.733, 5.846, 16.649], [10.11, 1.998, 16.144], [4.403, 7.984, 18.918], [5.346, 9.489, 17.759], [6.428, 4.334, 24.068], [8.174, 3.209, 23.774], [1.175, 7.0, 25.165], [10.3, 1.655, 21.288], [3.199, 4.976, 16.636], [8.175, 5.737, 23.585], [9.468, 8.451, 20.048], [4.908, 0.203, 19.47], [8.207, 7.097, 15.708], [1.173, 0.491, 23.585], [5.5, 5.234, 19.54], [6.434, 9.586, 24.063], [4.767, 0.503, 21.434], [5.253, 0.97, 16.964], [6.25, 0.542, 12.168], [7.518, 1.689, 12.843], [8.385, 8.536, 16.597], [2.487, 10.185, 15.215], [9.318, 3.232, 17.293], [3.139, 0.017, 11.94], [0.02, 6.604, 11.293], [9.926, 7.025, 21.5], [9.59, 8.248, 17.895], [1.627, 3.154, 14.314], [4.721, 8.962, 15.946], [6.029, 3.531, 20.283], [7.783, 4.42, 19.76], [2.628, 8.308, 19.06], [5.185, 3.291, 15.657], [4.544, 0.568, 14.019], [0.954, 9.216, 19.858], [9.304, 9.471, 15.187], [6.783, 4.644, 12.656], [1.91, 7.149, 17.926], [8.113, 3.489, 13.305], [6.888, 8.041, 17.775], [0.208, 4.432, 16.808], [8.741, 0.396, 12.968], [5.886, 2.914, 12.566], [4.457, 1.262, 12.298], [4.828, 2.515, 21.305], [4.645, 4.904, 15.591], [6.494, 10.153, 21.929], [6.012, 5.383, 14.006], [3.429, 2.686, 12.638]]}, "structure_after_r2SCAN": {"cell_angstrom": [10.5, 10.5, 31.0], "elements": "O O Si O O O O Si O O O Si O O O Si O Si Si O O O O O O O Si O Si Si O O O Si O O Si O Si O Si O O O O Si O O Si O Si O O O O Si O O Si O O Si Si O O Si Si O Si Si O O O O Hf O O O O O O O O O Hf Hf O Hf Hf O O Hf O Hf O O O Hf O Hf Hf O O O O O O Hf Hf O O O Hf Hf O O Hf O Hf O O Hf O O O Hf O O O O Hf Hf O Hf O O O Hf O O O O Hf Hf O O W W O W O O O O O O W O W O O O O W O O O O O O W O W O O O", "tags": "10001001100001100100101100100110101011111001100111110011100001001111001122121112221222121112211211212121222122111212121122221221111222112111212111111111111111111111111111111111", "positions_angstrom": [[6.325, 8.716, 10.042], [10.329, 9.98, 5.624], [3.38, 1.358, 6.327], [6.757, 5.049, 8.521], [0.578, 9.148, 10.171], [6.169, 8.656, 5.824], [4.841, 9.188, 8.006], [3.348, 8.906, 11.98], [3.69, 5.064, 13.84], [3.032, 5.545, 5.399], [8.821, 7.913, 5.7], [7.364, 7.682, 6.367], [7.902, 3.769, 6.552], [8.534, 7.399, 10.191], [2.435, 2.62, 10.022], [0.332, 0.782, 6.442], [10.494, 8.426, 7.732], [3.836, 2.282, 9.336], [10.331, 9.633, 8.821], [9.469, 2.91, 8.548], [8.888, 4.762, 10.267], [4.723, 3.605, 9.148], [4.793, 6.562, 9.077], [4.72, 1.389, 10.347], [10.488, 4.592, 6.844], [1.016, 7.548, 5.433], [9.212, 3.169, 10.134], [3.54, 8.05, 6.061], [9.413, 3.357, 6.988], [3.979, 9.669, 14.674], [8.091, 2.305, 10.912], [0.295, 0.471, 8.046], [0.082, 2.917, 10.949], [10.304, 8.426, 6.102], [4.17, 8.665, 13.344], [1.853, 0.997, 6.007], [0.51, 8.203, 11.515], [2.558, 3.537, 18.616], [1.426, 3.726, 10.583], [8.159, 6.018, 12.316], [10.053, 10.087, 13.583], [9.912, 2.078, 6.12], [6.963, 6.157, 6.064], [5.888, 5.159, 11.012], [1.062, 4.754, 9.374], [3.625, 4.202, 6.165], [1.872, 6.428, 7.564], [1.956, 8.167, 12.171], [7.768, 8.516, 9.372], [3.866, 8.473, 10.514], [5.434, 5.072, 9.442], [9.991, 8.787, 12.616], [3.558, 1.579, 7.934], [3.666, 2.724, 5.476], [1.979, 4.546, 11.856], [4.938, 8.208, 9.354], [7.163, 1.536, 14.551], [4.324, 0.111, 5.86], [2.386, 6.914, 6.081], [5.187, 4.408, 6.532], [7.48, 7.823, 7.967], [9.108, 6.17, 11.0], [4.714, 9.126, 6.405], [2.556, 3.998, 7.388], [7.866, 2.342, 16.965], [6.91, 1.315, 16.196], [2.677, 3.993, 13.222], [0.785, 0.55, 13.475], [6.7, 4.818, 6.91], [1.29, 4.928, 7.8], [7.552, 2.197, 20.303], [8.736, 9.8, 9.198], [6.74, 5.765, 25.265], [1.49, 8.519, 23.504], [1.518, 1.475, 15.172], [1.482, 5.792, 23.313], [10.147, 9.733, 21.638], [7.437, 10.266, 16.494], [2.76, 1.881, 16.605], [4.994, 8.521, 23.493], [4.993, 0.546, 23.308], [6.741, 0.515, 25.26], [3.2, 10.0, 18.022], [3.238, 5.767, 25.259], [10.243, 9.639, 23.802], [8.489, 1.802, 24.898], [8.64, 10.088, 19.568], [8.489, 7.051, 24.895], [1.469, 0.178, 21.132], [2.518, 1.534, 20.036], [10.295, 4.47, 21.605], [4.99, 1.804, 24.891], [4.989, 3.27, 23.502], [3.746, 1.764, 18.257], [6.873, 4.58, 21.677], [10.24, 8.204, 25.33], [0.946, 5.334, 19.478], [8.612, 0.755, 21.138], [6.738, 8.206, 25.317], [1.516, 6.122, 21.269], [4.99, 7.056, 24.886], [5.404, 2.968, 18.565], [6.738, 2.956, 25.326], [10.203, 2.994, 18.643], [1.486, 3.267, 23.502], [10.237, 5.762, 25.265], [8.496, 8.516, 23.504], [8.66, 5.571, 21.125], [10.236, 4.386, 23.795], [10.237, 2.954, 25.322], [2.778, 7.422, 20.43], [8.27, 7.047, 19.694], [7.218, 6.019, 18.205], [3.237, 4.387, 23.795], [8.434, 4.864, 17.007], [3.244, 8.206, 25.316], [1.268, 3.278, 20.27], [10.244, 0.514, 25.274], [1.824, 5.128, 17.694], [3.344, 10.012, 21.629], [3.238, 2.955, 25.322], [3.243, 9.639, 23.791], [8.496, 0.54, 23.317], [4.991, 5.791, 23.309], [2.534, 4.359, 21.43], [1.488, 1.803, 24.894], [3.245, 0.515, 25.259], [5.938, 5.964, 16.484], [10.242, 2.066, 15.943], [4.683, 8.014, 18.661], [5.601, 9.564, 17.588], [6.74, 4.388, 23.796], [8.487, 3.263, 23.502], [1.487, 7.053, 24.894], [10.58, 1.709, 21.014], [3.418, 5.043, 16.49], [8.488, 5.79, 23.313], [9.758, 8.523, 19.823], [5.199, 0.275, 19.241], [8.528, 7.32, 15.392], [1.486, 0.544, 23.313], [5.774, 5.316, 19.343], [6.747, 9.639, 23.791], [5.07, 0.575, 21.197], [5.422, 1.048, 16.776], [6.346, 0.596, 12.132], [7.621, 1.767, 12.769], [8.652, 8.672, 16.413], [2.519, 10.109, 15.078], [9.511, 3.361, 17.077], [3.244, 0.043, 11.872], [0.114, 6.638, 11.287], [10.233, 7.086, 21.257], [9.875, 8.3, 17.667], [1.748, 3.22, 14.237], [4.884, 9.022, 15.813], [6.299, 3.595, 20.039], [8.056, 4.499, 19.484], [2.91, 8.367, 18.824], [5.425, 3.391, 15.526], [4.597, 0.609, 13.962], [1.237, 9.284, 19.606], [9.598, 9.748, 15.1], [6.854, 4.724, 12.567], [2.16, 7.241, 17.671], [8.198, 3.578, 13.203], [7.176, 8.121, 17.542], [0.404, 4.519, 16.535], [8.898, 0.535, 12.846], [5.961, 2.991, 12.498], [4.553, 1.292, 12.25], [5.114, 2.584, 21.064], [4.856, 4.995, 15.456], [6.796, 10.213, 21.66], [6.134, 5.552, 13.894], [3.518, 2.712, 12.549]]}, "run_times": ["melt and quench of 2 cells with the learned potential PET-MAD, 64 runs (176 atoms): 2,266 to 5,828 s each on 4 vCPUs (AMD EPYC, Intel Xeon).", "r²SCAN relaxation, 126 runs (176 atoms): 113 to 816 s each on 16 vCPUs (AMD EPYC, Intel Xeon).", "HSE06 single point, 4 runs (176 atoms): 574 to 992 s each on 16 vCPUs (AMD EPYC, Intel Xeon).", "r²SCAN relaxation (176 atoms): 554 s on 16 vCPUs (AMD EPYC)."]}